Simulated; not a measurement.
{"formula": "Ca2Zr3O8", "space_group": "C2/m", "property": "relaxed structure and formation energy", "method": {"name": "r²SCAN", "program": "dft", "known_error": "On oxides and halides in our tests, it missed measured formation enthalpies by 0.07 eV per atom and volumes by 1% on average. Its competing phases and elements may have used one too. Put on one zero, their energies agreed within 0.13 meV per atom in nine of ten, but about one magnetic run in fifty ended in another state."}, "notes": ["A learned potential took the relaxation's first steps, and DFT finished it. No distortion of lower symmetry was looked for, except any that an order of spins or orbitals brings, so the crystal may be unstable against one.", "The hull is built from a list of measured and predicted phases of these elements, in the same method. Most of those were relaxed by a learned potential and then loosely by DFT, which in a few left the potential's cell as it was.", "In our tests the cohesive energies of 22 transition metals missed by 0.4 eV per atom on average, and a compound carries its elements' errors in proportion.", "A label such as Zr1 counts that element's sites, in the structure's order.", "The formation energy is relative to fcc Ca, ω-Zr (lower in r²SCAN than its usual form) and O₂ molecules.", "The gap in r²SCAN is typically 20 to 30% too narrow, by our tests."], "caution": "Some of these results are doubtful; see the notes after them.", "values": {"formation_energy_eV_per_atom": -3.571, "energy_above_hull_meV_per_atom": 59, "cohesive_energy_eV_per_atom": 6.95, "band_gap_eV": 4.33, "gap_is_direct": false, "least_direct_gap_eV": 4.44, "density_g_per_cm3": 4.3, "volume_Å3_per_atom": 14.31, "magnetic_order": "none", "dimensions_of_bonding": 3, "is_polar": false, "nearest_neighbours_Å": {"Zr–O": 2.04, "Ca–O": 2.35}, "neighbours": {"Ca": "6 O at 2.35 to 2.49 Å [distorted CaO₆ trigonal prism]", "Zr1": "6 O (4 at 2.10 and 2 at 2.12 Å) [ZrO₆ octahedron, angles 82 to 98°]", "Zr2": "6 O (2 at 2.04, 2 at 2.08 and 2 at 2.21 Å) [ZrO₆ octahedron, angles 78 to 100°]", "O1": "3 Zr (1 at 2.12 and 2 at 2.21 Å) and 1 Ca at 2.49 Å", "O2": "2 Zr at 2.04 Å (98° apart) and 1 Ca at 2.35 Å", "O3": "2 Zr at 2.08 and 2.10 Å (100° apart) and 2 Ca at 2.36 and 2.47 Å"}, "shortest_distances_of_other_pairs_Å": {"Zr–Zr": 3.08, "Ca–Zr": 3.49, "Ca–Ca": 3.81}, "lowest_mixture_of_other_formulas": [{"formula": "CaZrO3", "space_group": "Pnma", "share_of_atoms": 0.615, "formation_energy_eV_per_atom": -3.595, "structure_is_from": "the Materials Project"}, {"formula": "Ca2Zr7O16", "space_group": "R-3", "share_of_atoms": 0.385, "formation_energy_eV_per_atom": -3.687, "structure_is_by_analogy": true}], "energy_above_that_mixture_meV_per_atom": 59}, "structure": {"cell": {"a": 11.301, "b": 6.514, "c": 5.422, "beta": 111.2}, "sites": [["Ca", "4i", 0.2799, 0, 0.849], ["Zr", "2a", 0, 0, 0], ["Zr", "4h", 0, 0.2639, 0.5], ["O", "4i", 0.1017, 0, 0.4138], ["O", "4i", 0.3968, 0, 0.5687], ["O", "8j", 0.1109, 0.2185, 0.8974]], "relaxed_in": "r²SCAN", "before_relaxation": {"source": "a calculated one from the Open Quantum Materials Database", "space_group": "C2/m", "cell": {"a": 11.249, "b": 6.502, "c": 5.41, "beta": 111.3}, "sites": [["Ca", "4i", 0.2785, 0, 0.848], ["Zr", "2a", 0, 0, 0], ["Zr", "4h", 0, 0.2644, 0.5], ["O", "4i", 0.1043, 0, 0.4162], ["O", "4i", 0.3935, 0, 0.5665], ["O", "8j", 0.1126, 0.2208, 0.9008]]}}, "notes_on_the_results": {"notes": ["Through its 6 O, Ca shares edges with 2 Ca and 3 Zr, and corners with 7 Zr. Through its 6 O, Zr1 shares edges with 2 Ca and 4 Zr, and corners with 6 Ca. Through its 6 O, Zr2 shares edges with 2 Ca and 4 Zr, and corners with 4 Ca.", "Learned potentials relaxed some other structures of this formula and put them higher, and DFT didn't calculate them, so one may still be lower. The nearest is in space group P6_3mc, and is estimated to lie about 45 meV per atom higher.", "The relaxed crystal is itself among the listed phases, one built by analogy.", "No moments survive from a start with parallel spins.", "The band gap is indirect, from a point near k = (0.01, 0.49, 0.49) to the zone-boundary point k = (0, 0, 0.5). The least direct gap lies at a point near k = (0.25, 0.01, −0.49). Here k is in the reciprocal axes of the conventional cell."]}, "run_times": {"relaxation_and_ground_state": ["The learned potential PET-MAD, first guess at the structure, which DFT may not use (13 atoms): 14 s on 4 vCPUs (AMD EPYC).", "r²SCAN single point, 2 runs (13 atoms): 9 s (60 k-points, spin-polarised) and 16 s (216 k-points) on 4 vCPUs (AMD EPYC).", "r²SCAN relaxation (13 atoms, 60 k-points, 5 steps): 8 s on 16 vCPUs (AMD EPYC).", "r²SCAN single point with band energies (13 atoms, 60 k-points, bands at 111 k-points): 7 s on 16 vCPUs (AMD EPYC).", "r²SCAN single point with band energies, 2 runs (13 atoms, 60 k-points): 9 s (bands at 30 k-points) and 11 s (bands at 50 k-points) on 4 vCPUs (AMD EPYC).", "Together these used 7.9 vCPU-minutes."]}}